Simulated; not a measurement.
{"formula": "SrLaFeSnO6", "space_group": "Pc", "property": "magnetic ground state among collinear orders", "method": {"name": "r²SCAN+U (U = 2.5 eV on Fe)", "program": "dft", "known_error": "On oxides and halides with a U in our tests, it told rightly whether a magnet has a net moment or is an antiferromagnet in 158 of 184, missed measured ordered moments by 0.3 μB on average, and gave an order to 10 of 11 that really have none. Its competing phases and elements may have used one too. Put on one zero, their energies agreed within 0.13 meV per atom in nine of ten, but about one magnetic run in fifty ended in another state."}, "notes": ["The moments are spins alone, and a site's is that within a sphere whose radius is about 0.4 of its atom's shortest bond.", "A label such as O1 counts that element's sites, in the structure's order.", "The values with spin–orbit coupling rest on a further run, with no atom moved and the spins started along c. All the others leave it out.", "In our tests on oxides, the gap in r²SCAN with a U missed measured ones by 0.5 eV on average, and was about as often too wide as too narrow."], "caution": "Some of these results are doubtful; see the notes after them.", "values": {"magnetic_order": "antiferromagnetic", "kind_of_order_is_decided_in_this_method": true, "net_moment_μB_per_formula_unit": 0.0, "site_moments_μB": {"Fe": [4.01, -4.01], "O1": [0.08, -0.08], "O2": [0.08, -0.08], "O3": [0.08, -0.08], "O4": [0.08, -0.08], "O5": [0.09, -0.09], "O6": [0.08, -0.08]}, "with_spin_orbit": {"sizes_of_spin_moments_μB": {"Fe": 4.0}}, "without_it_on_the_same_k_points": {"sizes_of_spin_moments_μB": {"Fe": 4.01}}, "list_of_orders": [{"order": "the ground state's order (spins opposed in 2/3 of the Fe–Fe pairs at 5.66 Å)", "energy_meV_per_magnetic_atom": -25}, {"order": "spins opposed in half of the Fe–Fe pairs at 5.66 Å", "energy_meV_per_magnetic_atom": -21}, {"order": "spins opposed in 1/3 of the Fe–Fe pairs at 5.66 Å", "energy_meV_per_magnetic_atom": -12.0}, {"order": "parallel spins", "energy_meV_per_magnetic_atom": 0}]}, "structure": {"cell": {"a": 5.644, "b": 5.68, "c": 9.771, "beta": 125.16}, "sites": [["Sr", "2a", 0, 0.2231, 0], ["La", "2a", 0.4846, 0.2874, 0.4993], ["Fe", "2a", 0.2445, 0.2481, 0.7504], ["Sn", "2a", 0.7441, 0.2466, 0.2498], ["O", "2a", 0.0064, 0.4708, 0.7877], ["O", "2a", 0.0783, 0.0371, 0.292], ["O", "2a", 0.4264, 0.4731, 0.2117], ["O", "2a", 0.4906, 0.0421, 0.7078], ["O", "2a", 0.5586, 0.2707, 0.9974], ["O", "2a", 0.9128, 0.236, 0.5016]], "relaxed_in": "r²SCAN+U (U = 2.5 eV on Fe)", "starting_structure": "a calculated one from the Materials Project"}, "ground_state": {"method": "r²SCAN+U", "program": "dft", "energy_above_hull_meV_per_atom": 24}, "notes_on_the_results": {"notes": ["By their coarse meshes of k-points, the list's energies can be several meV off.", "Spins are opposed in 2/3 of the Fe–Fe pairs at 5.66 Å and in all at 7.99 Å. The spins form (110) layers 1.8 Å apart, two up and two down.", "This is the lowest state found from 13 collinear starts. The list's distances and energies, per Fe, are from rougher runs with fewer k-points, on the structure relaxed from parallel spins. With the full k-points, and relaxed only where that promised a gain, this state lies 25 meV per Fe below parallel spins. Relaxing this order promised next to no gain, so its structure is the one to which the parallel start relaxed. The list leaves out further states, from −16.2 up."]}}